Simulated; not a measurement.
{"formula": "C15H12CoN6O3", "space_group": "P-1", "property": "relaxed structure and formation energy", "method": {"name": "r²SCAN+rVV10", "program": "dft", "known_error": "On molecular and organic crystals with hydrogen in our tests, none with a Hubbard U, it put 14 formation energies 0.1 eV per atom below their measured enthalpies, and made volumes 5% too small, on average. Its competing phases and elements may have used any of our builds. Put on one zero, their energies agreed within 0.13 meV per atom in nine of ten, but about one magnetic run in fifty ended in another state."}, "notes": ["The hull is built from a list of measured and predicted phases of these elements, in the same method. Most of those were relaxed by a learned potential and then loosely by DFT, which in a few left the potential's cell as it was.", "In our tests the cohesive energies of 22 transition metals missed by 0.4 eV per atom on average, and a compound carries its elements' errors in proportion.", "The formation energy leaves out zero-point energy, which matters with so much hydrogen.", "An organic compound can lie far above the hull and still keep, since its bonds change only over high barriers.", "The groups are judged by their atoms' distances, and leave out bonds to metals.", "A label such as Co1 counts that element's sites, in the structure's order.", "The formation energy is relative to ferromagnetic fcc Co (lower in r²SCAN+rVV10 than its usual form), graphite, O₂ molecules, N₂ molecules and H₂ molecules.", "Our list of phases has no other structure of this formula, so none was compared.", "Without a U, the gap in r²SCAN+rVV10 of a compound with moments on an open d shell can be several times too narrow.", "r²SCAN+rVV10 can choose the wrong magnetic order, or give one to a crystal that really has none."], "caution": "Some of these results are doubtful; see the notes after them.", "structure": {"cell": {"a": 7.628, "b": 8.645, "c": 12.262, "alpha": 88.54, "beta": 82.25, "gamma": 87.67}, "sites": [["Co", "1a", 0, 0, 0], ["Co", "1g", 0, 0.5, 0.5], ["C", "2i", 0.032, 0.3635, 0.2635], ["C", "2i", 0.0842, 0.1523, 0.5755], ["C", "2i", 0.1271, 0.0175, 0.7423], ["C", "2i", 0.1628, 0.6967, 0.1024], ["C", "2i", 0.1549, 0.023, 0.6271], ["C", "2i", 0.2728, 0.9142, 0.5706], ["C", "2i", 0.3096, 0.2283, 0.9752], ["C", "2i", 0.3517, 0.9517, 0.2892], ["C", "2i", 0.3685, 0.8526, 0.4768], ["C", "2i", 0.3846, 0.4099, 0.3993], ["C", "2i", 0.3914, 0.7914, 0.5793], ["C", "2i", 0.4213, 0.8482, 0.3631], ["C", "2i", 0.4251, 0.6859, 0.7599], ["C", "2i", 0.4461, 0.2602, 0.6777], ["C", "2i", 0.4769, 0.6878, 0.646], ["O", "2i", 0.0668, 0.5445, 0.6529], ["O", "2i", 0.189, 0.8275, 0.0293], ["O", "2i", 0.1668, 0.1614, 0.0465], ["N", "2i", 0.0262, 0.2636, 0.5364], ["N", "2i", 0.1049, 0.0152, 0.8379], ["N", "2i", 0.266, 0.4877, 0.4386], ["N", "2i", 0.2962, 0.0375, 0.2267], ["N", "2i", 0.3334, 0.3492, 0.7088], ["N", "2i", 0.3758, 0.6875, 0.8536], ["H", "2i", 0.0762, 0.2567, 0.3022], ["H", "2i", 0.0678, 0.6193, 0.0754], ["H", "2i", 0.0509, 0.664, 0.7986], ["H", "2i", 0.155, 0.4749, 0.6826], ["H", "2i", 0.1484, 0.4233, 0.2242], ["H", "2i", 0.2129, 0.1195, 0.1133], ["H", "2i", 0.1129, 0.7384, 0.1842], ["H", "2i", 0.2891, 0.6332, 0.1053], ["H", "2i", 0.2598, 0.7884, 0.9615], ["H", "2i", 0.2546, 0.2859, 0.907], ["H", "2i", 0.3734, 0.312, 0.0204], ["H", "2i", 0.4075, 0.139, 0.9429]], "relaxed_in": "r²SCAN+rVV10", "before_relaxation": {"source": "a measured one from the Crystallography Open Database", "space_group": "P-1", "cell": {"a": 7.829, "b": 8.837, "c": 12.44, "alpha": 88.07, "beta": 81.76, "gamma": 85.78}, "sites": [["Co", "1a", 0, 0, 0], ["Co", "1g", 0, 0.5, 0.5], ["C", "2i", 0.0239, 0.3605, 0.2675], ["C", "2i", 0.0855, 0.1538, 0.5734], ["C", "2i", 0.1248, 0.0159, 0.7419], ["C", "2i", 0.147, 0.687, 0.1003], ["C", "2i", 0.1546, 0.0238, 0.6255], ["C", "2i", 0.2729, 0.9148, 0.5719], ["C", "2i", 0.328, 0.193, 0.9749], ["C", "2i", 0.3522, 0.9552, 0.2929], ["C", "2i", 0.3716, 0.8539, 0.4781], ["C", "2i", 0.3863, 0.4083, 0.4018], ["C", "2i", 0.3908, 0.7918, 0.5802], ["C", "2i", 0.4238, 0.8511, 0.3667], ["C", "2i", 0.4274, 0.6844, 0.758], ["C", "2i", 0.4433, 0.2593, 0.6759], ["C", "2i", 0.4769, 0.6874, 0.645], ["O", "2i", 0.0542, 0.5296, 0.6552], ["O", "2i", 0.1689, 0.8122, 0.0239], ["O", "2i", 0.1794, 0.1423, 0.0412], ["N", "2i", 0.0277, 0.2616, 0.5326], ["N", "2i", 0.1001, 0.0121, 0.8345], ["N", "2i", 0.2662, 0.4855, 0.4418], ["N", "2i", 0.2963, 0.0398, 0.2324], ["N", "2i", 0.3358, 0.348, 0.7061], ["N", "2i", 0.3802, 0.6858, 0.8515], ["H", "2i", 0.0051, 0.2582, 0.2976], ["H", "2i", 0.0241, 0.6691, 0.1172], ["H", "2i", 0.0283, 0.6249, 0.7995], ["H", "2i", 0.09, 0.443, 0.681], ["H", "2i", 0.1484, 0.373, 0.2514], ["H", "2i", 0.17, 0.16, 0.109], ["H", "2i", 0.1917, 0.7108, 0.167], ["H", "2i", 0.2111, 0.5958, 0.0687], ["H", "2i", 0.255, 0.8, 0.973], ["H", "2i", 0.3035, 0.2102, 0.9003], ["H", "2i", 0.3597, 0.2877, 0.0031], ["H", "2i", 0.4245, 0.1155, 0.9756]]}}, "values": {"formation_energy_eV_per_atom": 0.011, "energy_above_hull_meV_per_atom": 384, "cohesive_energy_eV_per_atom": 5.02, "band_gap_eV": 1.26, "gap_is_direct": false, "least_direct_gap_eV": 1.28, "density_g_per_cm3": 1.59, "volume_Å3_per_atom": 10.82, "magnetic_order": "ferromagnetic", "kind_of_order_is_decided_in_this_method": false, "net_moment_μB_per_formula_unit": 3.0, "covalent_groups_of_non_metals_per_formula_unit": {"CH4O": 3, "C12N6": 1}, "dimensions_of_bonding": 2, "is_polar": false, "nearest_neighbours_Å": {"O–H": 0.98, "C–H": 1.09, "C–N": 1.16, "C–C": 1.38, "Co–N": 2.04, "Co–O": 2.06}, "neighbours": {"Co1": "2 N at 2.04 Å and 4 O (2 at 2.07 and 2 at 2.09 Å) [CoN₂O₄ octahedron, angles 87 to 93°]", "Co2": "2 O at 2.06 Å and 4 N (2 at 2.07 and 2 at 2.09 Å) [CoO₂N₄ octahedron, angles 87 to 93°]", "C1, C4 and C7": "3 H at 1.09 to 1.10 Å and 1 O at 1.43 Å", "C2, C3, C8, C10, C13 and C14": "1 N at 1.16 Å and 1 C at 1.39 to 1.40 Å (N–C–C 177 to 179°)", "C5, C6, C9, C11, C12 and C15": "3 C at 1.38 to 1.40 Å", "O1, O2 and O3": "1 H at 0.98 to 0.99 Å, 1 C at 1.43 Å and 1 Co at 2.06 to 2.09 Å (C–O–Co 125 to 127°)", "N1, N2 and N3": "1 C at 1.16 Å and 1 Co at 2.04 to 2.09 Å (C–N–Co 146 to 165°)", "N4, N5 and N6": "1 C at 1.16 Å", "H1, H2, H3, H5, H7, H8, H10, H11 and H12": "1 C at 1.09 to 1.10 Å", "H4": "1 O at 0.98 Å, facing 1 N at 1.77 Å (O–H···N 169°)", "H6 and H9": "1 O at 0.99 Å, facing 1 N at 1.72 to 1.73 Å (O–H···N 170 to 177°)"}, "lowest_mixture_of_other_formulas": [{"formula": "NH4CH2O2N", "space_group": "Ibam", "share_of_atoms": 0.446, "formation_energy_eV_per_atom": -0.731, "structure_is_from": "the Materials Project"}, {"formula": "C", "share_of_atoms": 0.324}, {"formula": "C3H6N6", "space_group": "P2_1/c", "share_of_atoms": 0.203, "formation_energy_eV_per_atom": -0.23}, {"formula": "Co", "share_of_atoms": 0.027}], "energy_above_that_mixture_meV_per_atom": 384}, "measured": ["Measured at 123 K: a = 7.829 Å, b = 8.837 Å, c = 12.440 Å, α = 88.07°, β = 81.76° and γ = 85.78° (Inorganic Chemistry, 2011; COD 4325673). The relaxed volume is 5.8% smaller. In the measured cell, the relaxed fractional coordinates put the farthest atom 0.90 Å from its measured place. One C atom's nearest N in the measured crystal lies at 1.14 Å, and in the relaxed one those two lie 1.16 Å apart. Either the calculation or the measurement may be at fault, since published coordinates are often much less sure than the cell."], "notes_on_the_results": {"notes": ["DFT reaches this structure both by itself and after a learned potential has taken the relaxation's first steps. No distortion of lower symmetry was looked for, except any that an order of spins or orbitals brings, so the crystal may be unstable against one.", "Another state ties with parallel spins, which are shown by convention.", "Its volume ends 6% smaller than in the measured structure from which it began. The calculation leaves out thermal and zero-point expansion.", "The strongest bonds, judged by their lengths, form layers, and the shortest contact between those is N–H at 1.73 Å. Between atoms other than H it is O–N at 2.72 Å.", "The magnetic order is undecided, since the lowest states are too close to rank with confidence. The spins lie 7.4 Å or more apart and hardly couple, so they would be paramagnetic at all but the lowest temperatures.", "The band gap is indirect, from the zone-boundary point k = (0, 0.5, 0.5) to the zone-boundary point k = (0.5, 0, 0.5). Both edges of the gap belong to the minority spin. The least direct gap within one spin lies at the zone-boundary point k = (0, 0.5, 0.5). Here k is in the reciprocal axes of the conventional cell."]}, "run_times": {"relaxation_and_ground_state": ["The learned potential PET-OMat, first guess at the structure, which DFT may not use (74 atoms): 38 s on 4 vCPUs (Intel Xeon).", "r²SCAN+rVV10 single point, 17 runs: from 9 s (74 atoms, 12 k-points, light settings) to 51 s (148 atoms, 8 k-points, spin-polarised, light settings) on 16 vCPUs (AMD EPYC), summing to 6.3 min.", "r²SCAN+rVV10 relaxation, 8 runs (spin-polarised): from 22 s (74 atoms, 12 k-points, 2 steps) to 2.9 min (148 atoms, 32 k-points, 2 steps) on 16 vCPUs (AMD EPYC), summing to 13 min.", "r²SCAN+rVV10 single point with band energies, 3 runs (74 atoms, 64 k-points, spin-polarised): from 96 s (bands at 45 k-points) to 2.1 min (bands at 83 k-points) on 16 vCPUs (AMD EPYC), summing to 5.7 min.", "Together these used 6.7 vCPU-hours."]}}